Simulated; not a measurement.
{"title": "First ligand exchange, on α-cristobalite SiO₂(101) with 4.9 single silanols per nm²: Ta(NtBu)(NMe₂)₃ binds at O–H and loses NMe₂ as HNMe₂", "sort": "first ligand exchange", "process": "Steps of this sort occur in a precursor's half-cycle of atomic layer deposition. These molecules and this surface are one of many combinations that were calculated for comparison, and need not be a working process.", "equation": "O–H* + Ta(NtBu)(NMe₂)₃ → O–Ta(NtBu)(NMe₂)₂* + HNMe₂", "notation": "A star marks what is bound to the surface. NtBu is tert-butylimido and NMe₂ is dimethylamido.", "surface": "α-cristobalite SiO₂(101) with 4.9 single silanols per nm²", "molecules": ["Ta(NtBu)(NMe₂)₃, (tert-butylimido)tris(dimethylamido)tantalum", "HNMe₂, dimethylamine"], "series": [{"series": "on several surfaces: Ta(NtBu)(NMe₂)₃ binds at X–H and loses NMe₂ as HNMe₂", "what_changes": "the surface", "here": "α-cristobalite SiO₂(101) with 4.9 single silanols per nm²"}, {"series": "on α-cristobalite SiO₂(101) with 4.9 single silanols per nm²: Ta(NtBu)L₃ binds at O–H and loses L as HL", "what_changes": "the ligand L", "here": "NMe₂"}, {"series": "on α-cristobalite SiO₂(101) with 4.9 single silanols per nm²: a precursor of Ta binds at O–H and loses NMe₂ as HNMe₂", "what_changes": "the rest of the precursor", "here": "Ta(NtBu)(NMe₂)₃"}], "method": {"slab": "The slab was cut from the bulk crystal, with two sheets of tetrahedra. Its lowest layers are held at the bulk's places, and their cut bonds are capped with H. Its top was annealed with the learned potential PET-MAD-S 1.6, and r²SCAN+rVV10 then chose among several forms. The cell has r²SCAN+rVV10's own lattice constants. For this record DFT relaxed all but the 40 held atoms of the slab's 112 (Si₃₂H₁₆O₆₄), in a periodic cell of 12.86 by 12.86 Å at 99° (1.63 nm²) that is 30 Å high. Any DFT that went into making the slab beforehand, as for its lattice constants, was done in our DFT code, another plane-wave PAW code.", "dft": "Plane-wave PAW DFT in VASP 6.6.1, with a cutoff of 500 eV, the Γ point alone, Gaussian smearing of 0.01 eV and a dipole correction. Each gas is one molecule in a box, at the same cutoff. The PAW datasets are VASP's C_GW_new, H_GW, N_GW_new, O_GW_new, Si and Ta_sv_GW, whose projectors are applied in real space on slabs. Structures were converged on r²SCAN+rVV10's own forces, to 0.03 eV/Å unless a doubt says otherwise, by our optimiser, in which a learned potential only chooses the next point. Each energy is then a single point from a fresh start, with its total moment held at a whole number. Where a closed shell on a slab had orbitals that polarise easily, or a narrow gap, a start with opposed moments was tried too, and a triplet if that won, if the gap was narrow or, in r²SCAN+rVV10, if one atom had filled and empty levels close together. A molecule with a small gap was tried at other total moments. Other methods began from r²SCAN+rVV10's moments, and on a slab kept an open shell's total. The lowest state is given, and that search can miss a lower one. The values in HSE06-D3(BJ), rev-vdW-DF2 and RPBE are such single points on r²SCAN+rVV10's structures, and not those methods' own minima or saddles. RPBE has no dispersion term, so can put a state that dispersion binds, as it does a large adsorbed molecule, far too high. Short launches in RPBE start each run, seed its spins, and print the charges of r²SCAN+rVV10's orbitals, which they then hold still. Their energies and forces, of which VASP can warn, aren't used.", "search": "Paths were searched with the potential PET-MAD (PET-MAD-S 1.6, learned from r²SCAN without spin), with D3(BJ) added. From 16 choices of reacting atoms it relaxed 270 poses with the bonds half made, tried to climb from 35 of them to saddles, and drove the bonds from 20 other starts, and found 34 paths, repeats included. The choices were of these sorts: at an OH bonded to one Si, with that group's own hydrogen; at an OH bonded to one Si, with the proton of a neighbour, an OH bonded to one Si; at an OH bonded to one Si, with that group's own hydrogen, from a start that also touches an OH bonded to one Si. A second learned potential made 192 further searches for saddles and relaxed 200 poses of the adsorbed gas. The path that is given began as the second potential's proposal. 6 of the lowest paths were then tried in DFT. The record gives one that runs downhill from the gas if there is one, and otherwise the lowest, preferring those without side reactions. Each saddle has a negative curvature in DFT, and was followed down on both sides. A lower path, or another reaction altogether, may exist. Any barrier between the gas and the path's start wasn't searched for in DFT.", "clusters": "A value “on a cluster” is the slab's in HSE06-D3(BJ), plus the named method's less HSE06-D3(BJ)'s on C10H31N4OSiTa, which is cut from each structure around the reacting atoms, with H on its 3 cut bonds. A gas is its own cluster. Those runs are PySCF's, all-electron and scalar-relativistic (X2C), with density fitting and no counterpoise correction. The functionals are in x2c-TZVPPall with added diffuse functions, and the VV10 and rVV10 terms are evaluated on densities that were converged without them. Whatever the cluster leaves out, such as most of a molecule's binding by dispersion, stays the hybrid's. As a test of the cut, the change from r²SCAN+rVV10 to HSE06-D3(BJ) in the reaction energy differs by 0.15 eV between cluster and slab, or 10% of that value. In six other cases, ωB97M-V's values on a cluster lay a mean 0.07 eV (6%) from its values on the whole slab in our DFT code, mostly binding more, and 0.19 eV (25%) for one adsorption.", "zero_point_terms": "They are harmonic, from the vibrations of 16 atoms at and around the reacting bonds, with all the others held. Each is for r²SCAN+rVV10's own states, and needn't suit a method whose value is between others. None is given for a value whose free molecule isn't wholly among those atoms. DFT's are from central differences of 0.03 Å, which soften the turning of an X–H, so that a free H₂'s or HF's reads up to about 200i cm⁻¹. "}, "known_errors": ["This sort of step missed our check against measurements. Against 4 measured apparent activation energies, of silanes with silica's OH and of water with Al–CH₃, with zero-point terms added, r²SCAN+rVV10 was off by 0.27 eV on average (31% of their mean size), and too low in 2. On the same structures the error was 0.26 eV (30%) in HSE06-D3(BJ), 0.28 eV (33%) in rev-vdW-DF2, 0.48 eV (56%) in RPBE. Of 5 differences over 0.3 eV between those cases, r²SCAN+rVV10 had the right sign in 3, and was off by 0.45 eV (55%) on average. One reference was measured in supercritical CO₂, and one is our slope through two measured rates. No barrier of a metal precursor, or on a nitride, was checked. As a rough test of energies, one molecule's ligand exchanges in r²SCAN+rVV10 released this share of a whole cycle's measured heat, which includes the film's condensation: 72% for Al₂O₃. These checks, and any counts of repeated searches, are from calculations in our DFT code, another code. On our DFT code's structures for 81 cases, VASP's barriers and energies differed from that code's by a mean 0.016 eV in r²SCAN+rVV10 (1.4% of their mean size), by 0.009 eV or less in HSE06-D3(BJ) and RPBE (under 1%), and by 0.031 eV in rev-vdW-DF2 (3%). In the 38 quickest of 64 cases that were repeated whole, r²SCAN+rVV10's values differed by a median 0.013 eV (1%). But three of those searches ended with another path or site, and had values up to fourfold, or 1.5 eV, apart.", "In 97 random steps of this kind, searched with one potential, a second search with twice the tries found a path more than 0.1 eV lower, or one with no barrier, in 16, where barriers averaged 0.9 eV. Three slower ones hadn't ended, and neither search can find a mechanism that wasn't among its routes.", "In our DFT code, a finer k-mesh moved barriers and reaction energies by under 0.01 eV on average (under 1%), and by 0.17 eV at most.", "Energies are electronic ones, extrapolated to no smearing, with no zero-point, thermal or entropy terms and no spin–orbit coupling. They hold for this slab and coverage, and the slab's size wasn't varied for this case."], "doubts": ["Some of these results are doubtful; see the notes after them."], "reacting_bonds": {"site_and_mechanism": "at an OH bonded to one Si, with that group's own hydrogen", "bonds_to_form": ["H109–N129", "Ta113–O105"], "bonds_to_break": ["O105–H109"], "bonds_free_to_break_or_stay": ["Ta113–N129"]}, "outcome": "One saddle was found on the path. The path's largest rise is from the path's end to the products apart.", "values": [{"quantity": "barrier", "definition": "The energy of the saddle less that of the adsorbed complex. The path itself starts 0.05 eV above the latter, and no barrier between those two was calculated.", "eV": {"r²SCAN+rVV10": 0.09, "HSE06-D3(BJ)": 0.13, "rev-vdW-DF2": 0.11, "RPBE": 0.23, "ωB97M-V on a cluster": 0.16}, "agreement": "The slab's 3 methods with dispersion span 0.04 eV.", "zero_point_term_to_add_eV": {"r²SCAN+rVV10": -0.06}}, {"quantity": "saddle's energy from the gas", "definition": "The energy of the saddle less that of the reactants apart. It's negative where the saddle lies below the gas's level.", "eV": {"r²SCAN+rVV10": -1.1, "HSE06-D3(BJ)": -1.11, "rev-vdW-DF2": -0.98, "RPBE": 0.46, "ωB97M-V on a cluster": -1.02}, "agreement": "The slab's 3 methods with dispersion agree on the sign, and span 0.13 eV, or 12% of r²SCAN+rVV10's value. RPBE, without dispersion, has the opposite sign to r²SCAN+rVV10."}, {"quantity": "reverse barrier", "definition": "The energy of the saddle less that of the path's end.", "eV": {"r²SCAN+rVV10": 1.34, "HSE06-D3(BJ)": 1.3, "rev-vdW-DF2": 1.18, "RPBE": 0.81, "ωB97M-V on a cluster": 1.53}, "agreement": "The slab's 3 methods with dispersion span 0.16 eV, or 12% of r²SCAN+rVV10's value.", "zero_point_term_to_add_eV": {"r²SCAN+rVV10": -0.18}}, {"quantity": "largest rise", "definition": "Each method's own largest rise from one state to a later one, between the reactants and the products, among the states that it calculated. In r²SCAN+rVV10 it's from the path's end to the products apart.", "eV": {"r²SCAN+rVV10": 1.0, "HSE06-D3(BJ)": 0.86, "rev-vdW-DF2": 0.88, "RPBE": 0.46, "ωB97M-V on a cluster": 0.96}, "agreement": "The slab's 3 methods with dispersion span 0.14 eV, or 14% of r²SCAN+rVV10's value.", "zero_point_term_to_add_eV": {"r²SCAN+rVV10": -0.1}}, {"quantity": "adsorption energy", "definition": "The energy of the adsorbed complex less that of the reactants apart. It's negative where the gas binds, before it reacts. Only places near the reacting sites were searched.", "eV": {"r²SCAN+rVV10": -1.19, "HSE06-D3(BJ)": -1.23, "rev-vdW-DF2": -1.08, "RPBE": 0.23, "ωB97M-V on a cluster": -1.18}, "agreement": "The slab's 3 methods with dispersion agree on the sign, and span 0.15 eV, or 13% of r²SCAN+rVV10's value. RPBE, without dispersion, has the opposite sign to r²SCAN+rVV10."}, {"quantity": "reaction energy", "definition": "The energy of the products apart less that of the reactants apart. It's negative where the step releases energy. The surface after was relaxed from this path's end, and may not be in its lowest form.", "eV": {"r²SCAN+rVV10": -1.44, "HSE06-D3(BJ)": -1.55, "rev-vdW-DF2": -1.28, "RPBE": -0.61, "ωB97M-V on a cluster": -1.6}, "agreement": "The slab's 3 methods with dispersion agree on the sign, and span 0.27 eV, or 19% of r²SCAN+rVV10's value. RPBE, without dispersion, has the same sign as r²SCAN+rVV10."}, {"quantity": "reaction energy to the lowest product found", "definition": "The same equation's energy, to the lowest product of a separate search over sites and conformers, which a learned potential proposed and DFT relaxed. No path to that product was calculated. This case's series take this value. Its route or site, before it relaxed: at an OH bonded to one Si, with the proton of a neighbour, an OH bonded to one Si. In it O98 is bonded to Si74 and Ta113; H102 is bonded to O105; O105 is bonded to H102 and Si81; Ta113 is bonded to N118, O98, N138 and N147. It's the lower of the two in r²SCAN+rVV10, but in RPBE the product of the plain reaction energy lies lower.", "eV": {"r²SCAN+rVV10": -1.67, "HSE06-D3(BJ)": -1.8, "rev-vdW-DF2": -1.49, "RPBE": -0.57}, "agreement": "The slab's 3 methods with dispersion agree on the sign, and span 0.31 eV, or 19% of r²SCAN+rVV10's value. RPBE, without dispersion, has the same sign as r²SCAN+rVV10."}, {"quantity": "reaction energy before anything leaves", "definition": "The energy of the path's end less that of the reactants apart.", "eV": {"r²SCAN+rVV10": -2.44, "HSE06-D3(BJ)": -2.41, "rev-vdW-DF2": -2.16, "RPBE": -0.35, "ωB97M-V on a cluster": -2.55}, "agreement": "The slab's 3 methods with dispersion agree on the sign, and span 0.28 eV, or 11% of r²SCAN+rVV10's value. RPBE, without dispersion, has the same sign as r²SCAN+rVV10."}, {"quantity": "desorption energy of what leaves", "definition": "The energy of the products apart less that of the path's end. It includes the surface's relaxation afterwards, and no barrier to it was searched for.", "eV": {"r²SCAN+rVV10": 1.0, "HSE06-D3(BJ)": 0.86, "rev-vdW-DF2": 0.88, "RPBE": -0.26, "ωB97M-V on a cluster": 0.96}, "agreement": "The slab's 3 methods with dispersion agree on the sign, and span 0.14 eV, or 14% of r²SCAN+rVV10's value. RPBE, without dispersion, has the opposite sign to r²SCAN+rVV10.", "zero_point_term_to_add_eV": {"r²SCAN+rVV10": -0.1}}], "rate_constants": {"about": "log₁₀ of rates in s⁻¹ over one saddle at one site, by harmonic transition-state theory. Each takes its method's energies, and r²SCAN+rVV10's quantum vibrations of the atoms that the zero-point terms cover, with those under 50 cm⁻¹ raised to that. The spread is that of the methods with dispersion. It isn't the whole error, since tunnelling, other paths, anharmonic motion and the other atoms' entropy are left out. None is given where a barrier is too low for the theory, or from a molecule that the method binds by under 3kT. They haven't been checked against measurements, and aren't rates of growth or etching.", "tables": [{"of": "From the adsorbed complex over the saddle. The molecule can desorb instead, so this doesn't rank gases by how readily they react. Another stretch of the step rises by more than this barrier, so the whole step can be slower.", "rates": [{"celsius": 100, "log10_per_second": {"r²SCAN+rVV10": 11.8, "HSE06-D3(BJ)": 11.3, "rev-vdW-DF2": 11.6, "RPBE": null, "ωB97M-V on a cluster": 10.8}, "spread_in_decades": 1.0}, {"celsius": 200, "log10_per_second": {"r²SCAN+rVV10": 11.9, "HSE06-D3(BJ)": 11.5, "rev-vdW-DF2": 11.7, "RPBE": null, "ωB97M-V on a cluster": 11.1}, "spread_in_decades": 0.8}, {"celsius": 300, "log10_per_second": {"r²SCAN+rVV10": 12.0, "HSE06-D3(BJ)": 11.7, "rev-vdW-DF2": 11.9, "RPBE": null, "ωB97M-V on a cluster": 11.4}, "spread_in_decades": 0.6}, {"celsius": 400, "log10_per_second": {"r²SCAN+rVV10": 12.1, "HSE06-D3(BJ)": 11.8, "rev-vdW-DF2": 11.9, "RPBE": null, "ωB97M-V on a cluster": 11.5}, "spread_in_decades": 0.6}]}, {"of": "Backwards from the path's end over the saddle. The molecule can desorb instead, so this doesn't rank gases by how readily they react.", "rates": [{"celsius": 100, "log10_per_second": {"r²SCAN+rVV10": -2.6, "HSE06-D3(BJ)": -2.1, "rev-vdW-DF2": -0.4, "RPBE": null, "ωB97M-V on a cluster": -5.1}, "spread_in_decades": 4.7}, {"celsius": 200, "log10_per_second": {"r²SCAN+rVV10": 0.8, "HSE06-D3(BJ)": 1.2, "rev-vdW-DF2": 2.5, "RPBE": null, "ωB97M-V on a cluster": -1.2}, "spread_in_decades": 3.7}, {"celsius": 300, "log10_per_second": {"r²SCAN+rVV10": 3.1, "HSE06-D3(BJ)": 3.4, "rev-vdW-DF2": 4.5, "RPBE": null, "ωB97M-V on a cluster": 1.4}, "spread_in_decades": 3.1}, {"celsius": 400, "log10_per_second": {"r²SCAN+rVV10": 4.6, "HSE06-D3(BJ)": 4.9, "rev-vdW-DF2": 5.8, "RPBE": null, "ωB97M-V on a cluster": 3.2}, "spread_in_decades": 2.6}]}]}, "notes": ["Where two minima follow each other on the path, the saddle between them wasn't located. They can differ in conformation or in bonding.", "In the potential, 1 of the 34 paths that were found reached the product with no saddle.", "HSE06-D3(BJ)'s exact exchange is on VASP's coarser grid (PRECFOCK = Fast). "], "states": {"about": "All of these are r²SCAN+rVV10's, unless a key names another method. An atom's number is its place in the cell, and a bonded neighbour is any atom within about 1.3 times the sum of the covalent radii, which at a saddle can be a mere contact. Energies count from the surface before the step, with any arriving gas far away. An imaginary wavenumber is from DFT's curvature along a direction that the optimiser's model gave, so its size is roughly a lower limit. Stiff vibrations are the harmonic ones above 1300 cm⁻¹, of the atoms around the reacting bonds alone. A slab's gap and edges are those of the whole thin slab at its k-points, surface states and underside included, so they aren't the material's own. Where a molecule has no bound empty level, its LUMO is a state of its box. The dipole is the whole cell's, and is positive where its positive end is on top. Bader's charges are from VASP's smooth valence density, in basins that critic2 found, and in tests lay up to 0.23 e from those of our DFT code (about 6% of Si's, and 10% of H's). ", "in_order": [{"state": "the surface before the step", "is": "a minimum", "lengths_Å": {"O105–H109": 0.96}, "stiff_vibrations_per_cm": [3772], "bonded_neighbours_Å": {"O105": "H109 0.96, Si81 1.63", "H109": "O105 0.96"}, "bader_charges_e": {"O105": -1.48, "H109": 0.69}, "gap_eV": {"r²SCAN+rVV10": 6.71, "HSE06-D3(BJ)": 7.76}, "band_edges_from_the_vacuum_eV": {"r²SCAN+rVV10": {"highest_filled": -8.31, "lowest_empty": -1.6}, "HSE06-D3(BJ)": {"highest_filled": -9.2, "lowest_empty": -1.44}}, "dipole_e_Å": -0.1}, {"state": "the arriving gas", "is": "a molecule of TaC₁₀H₂₇N₄", "lengths_Å": {"Ta113–N129": 2.01}, "bonded_neighbours_Å": {"Ta113": "N118 1.79, N138 1.99, N147 1.99, N129 2.01", "N129": "C130 1.45, C128 1.45, Ta113 2.01"}, "bader_charges_e": {"Ta113": 2.42, "N129": -1.3}, "homo_lumo_gap_eV": {"r²SCAN+rVV10": 4.18, "HSE06-D3(BJ)": 4.94}}, {"state": "the adsorbed complex", "is": "a minimum off the path, the lowest that was found with the gas whole, which may lie at another site", "energy_eV": -1.19, "lengths_Å": {"Ta113–N129": 1.99, "N118–H109": 1.67, "Ta113–H109": 2.63}, "bonded_neighbours_Å": {"H109": "O105 1.03", "Ta113": "N118 1.82, N147 1.97, N138 1.98, N129 1.99", "N118": "C115 1.45, Ta113 1.82", "N129": "C130 1.45, C128 1.45, Ta113 1.99"}, "bader_charges_e": {"H109": 0.66, "Ta113": 2.43, "N118": -1.32, "N129": -1.29, "sum over the atoms from the gas": 0.12}, "gap_eV": {"r²SCAN+rVV10": 4.19, "HSE06-D3(BJ)": 4.94}, "dipole_e_Å": 0.6}, {"state": "the path's start", "is": "a minimum", "energy_eV": -1.14, "lengths_Å": {"H109–N129": 1.68, "Ta113–O105": 3.62, "O105–H109": 1.02, "Ta113–N129": 2.04}}, {"state": "the saddle", "is": "a saddle", "energy_eV": -1.1, "lengths_Å": {"H109–N129": 1.31, "Ta113–O105": 3.59, "O105–H109": 1.19, "Ta113–N129": 2.09}, "angles_deg": {"O105–H109–N129": 176, "Ta113–N129–H109": 101, "H109–O105–Ta113": 33, "N129–Ta113–O105": 43}, "imaginary_wavenumber_per_cm": 500, "bonded_neighbours_Å": {"O105": "H109 1.19, Si81 1.60", "H109": "O105 1.19, N129 1.31", "Ta113": "N118 1.77, N138 1.98, N147 1.98, N129 2.09", "N129": "H109 1.31, C130 1.47, C128 1.47, Ta113 2.09"}, "bader_charges_e": {"O105": -1.51, "H109": 0.58, "Ta113": 2.41, "N129": -1.27}, "gap_eV": {"r²SCAN+rVV10": 4.38, "HSE06-D3(BJ)": 5.04}, "dipole_e_Å": 0.65}, {"state": "intermediate 1", "is": "a minimum", "energy_eV": -1.15, "lengths_Å": {"H109–N129": 1.1, "Ta113–O105": 3.61, "O105–H109": 1.5, "Ta113–N129": 2.15}}, {"state": "the path's end", "is": "a minimum", "energy_eV": -2.44, "lengths_Å": {"H109–N129": 1.02, "Ta113–O105": 2.0, "O105–H109": 2.44, "Ta113–N129": 2.34}, "bonded_neighbours_Å": {"O105": "Si81 1.59, Ta113 2.00", "H109": "N129 1.02", "Ta113": "N118 1.80, N147 2.01, N138 2.04, N129 2.34, O105 2.00", "N129": "H109 1.02, C130 1.47, C128 1.48, Ta113 2.34"}, "bader_charges_e": {"O105": -1.5, "H109": 0.49, "Ta113": 2.56, "N129": -1.21}, "gap_eV": {"r²SCAN+rVV10": 3.55, "HSE06-D3(BJ)": 4.29}, "dipole_e_Å": 0.47}, {"state": "the surface after the step", "is": "a minimum", "lengths_Å": {"Ta113–O105": 1.95}, "bonded_neighbours_Å": {"O105": "Si81 1.61, Ta113 1.95", "Ta113": "N118 1.79, N147 1.96, N138 2.00, O105 1.95"}, "bader_charges_e": {"O105": -1.47, "Ta113": 2.5}, "gap_eV": {"r²SCAN+rVV10": 4.4, "HSE06-D3(BJ)": 5.21}, "band_edges_from_the_vacuum_eV": {"r²SCAN+rVV10": {"highest_filled": -5.44, "lowest_empty": -1.04}, "HSE06-D3(BJ)": {"highest_filled": -6.06, "lowest_empty": -0.85}}, "dipole_e_Å": 0.56}, {"state": "the leaving gas", "is": "a molecule of C₂H₇N", "lengths_Å": {"H109–N129": 1.01}, "bonded_neighbours_Å": {"H109": "N129 1.01", "N129": "H109 1.01, C130 1.45, C128 1.45"}, "bader_charges_e": {"H109": 0.39, "N129": -1.14}, "homo_lumo_gap_eV": {"r²SCAN+rVV10": 5.13, "HSE06-D3(BJ)": 5.61}}]}, "structures": {"about": "Positions in Å of the reacting groups and the atoms that hold them, with the vacuum along +z. The slab is periodic in its plane, so two bonded atoms may be printed a cell apart. The minima and saddles are r²SCAN+rVV10's.", "the path's start": "Si81 5.08 12.22 12.79; O105 4.90 11.43 14.18; H109 5.59 11.54 14.93; Ta113 5.96 12.95 17.28; C114 2.27 12.25 18.93; C115 2.89 12.09 17.54; C116 2.80 10.63 17.10; C117 2.13 12.98 16.54; N118 4.27 12.50 17.57; H119 2.79 11.62 19.66; H120 1.21 11.96 18.92; H121 2.34 13.29 19.26; H122 1.76 10.31 17.00; H123 3.30 9.98 17.82; H124 3.31 10.50 16.13; H125 2.63 12.90 15.57; H126 1.09 12.66 16.44; H127 2.16 14.02 16.86; C128 8.02 11.78 15.40; N129 6.77 11.49 16.12; C130 6.65 10.06 16.42; H131 8.00 11.34 14.40; H132 8.16 12.86 15.28; H133 8.89 11.37 15.93; H134 5.69 9.87 16.91; H135 7.45 9.72 17.08; H136 6.70 9.46 15.50; C137 7.30 15.33 16.12; N138 6.04 14.61 16.20; C139 5.00 15.26 15.42; H140 8.07 14.87 16.76; H141 7.19 16.38 16.45; H142 7.69 15.34 15.09; H143 4.05 14.75 15.57; H144 4.88 16.32 15.71; H145 5.24 15.24 14.35; C146 6.36 13.06 20.38; N147 6.89 13.06 19.03; C148 8.34 13.17 19.01; H149 5.28 12.98 20.35; H150 6.76 12.21 20.96; H151 6.64 13.98 20.92; H152 8.73 13.09 17.99; H153 8.69 14.12 19.43; H154 8.81 12.36 19.59", "the saddle": "Si81 5.04 12.20 12.81; O105 4.81 11.40 14.17; H109 5.62 11.45 15.04; Ta113 5.82 12.93 17.26; C114 2.26 12.29 19.15; C115 2.76 12.09 17.72; C116 2.64 10.61 17.32; C117 1.95 12.95 16.75; N118 4.14 12.48 17.64; H119 2.84 11.67 19.85; H120 1.21 12.00 19.23; H121 2.37 13.34 19.45; H122 1.60 10.29 17.32; H123 3.20 9.99 18.02; H124 3.05 10.46 16.32; H125 2.37 12.84 15.75; H126 0.90 12.64 16.73; H127 2.01 14.01 17.04; C128 7.82 11.71 15.41; N129 6.51 11.41 16.01; C130 6.45 10.01 16.46; H131 7.93 11.19 14.45; H132 7.91 12.78 15.19; H133 8.64 11.41 16.06; H134 5.45 9.78 16.81; H135 7.17 9.83 17.28; H136 6.71 9.33 15.64; C137 7.11 15.30 16.05; N138 5.86 14.56 16.16; C139 4.79 15.19 15.39; H140 7.89 14.85 16.67; H141 6.99 16.34 16.36; H142 7.48 15.30 15.01; H143 3.85 14.66 15.54; H144 4.66 16.24 15.68; H145 5.03 15.18 14.32; C146 6.34 12.78 20.33; N147 6.82 12.95 18.97; C148 8.25 13.18 18.93; H149 5.26 12.62 20.32; H150 6.82 11.93 20.81; H151 6.55 13.67 20.94; H152 8.63 13.23 17.90; H153 8.54 14.12 19.44; H154 8.79 12.36 19.43", "the path's end": "Si81 5.07 12.28 12.81; O105 4.89 11.62 14.25; H109 6.10 9.62 14.94; Ta113 4.33 11.41 16.15; C114 2.39 8.58 18.11; C115 2.03 9.22 16.77; C116 1.93 8.13 15.70; C117 0.67 9.92 16.91; N118 3.04 10.19 16.40; H119 3.38 8.12 18.06; H120 1.66 7.81 18.37; H121 2.40 9.33 18.90; H122 1.15 7.41 15.94; H123 2.88 7.58 15.62; H124 1.69 8.57 14.73; H125 0.36 10.40 15.98; H126 -0.10 9.18 17.18; H127 0.71 10.67 17.70; C128 7.42 10.84 15.88; N129 6.20 10.02 15.88; C130 6.33 8.90 16.82; H131 8.30 10.23 15.66; H132 7.33 11.63 15.13; H133 7.54 11.29 16.87; H134 5.45 8.25 16.73; H135 6.38 9.29 17.84; H136 7.23 8.32 16.60; C137 4.05 14.41 15.61; N138 3.36 13.20 16.05; C139 2.33 13.53 17.02; H140 4.89 14.17 14.94; H141 4.46 14.97 16.47; H142 3.39 15.10 15.08; H143 1.72 12.65 17.24; H144 2.77 13.87 17.98; H145 1.67 14.33 16.66; C146 4.95 11.08 19.24; N147 5.10 11.77 17.98; C148 5.89 12.98 18.14; H149 4.40 10.15 19.10; H150 5.93 10.84 19.69; H151 4.41 11.70 19.97; H152 6.07 13.47 17.17; H153 5.39 13.71 18.79; H154 6.88 12.76 18.57"}, "notes_on_the_results": {"doubts": ["Another proposed path, which might be lower, came to nothing in DFT. It reacted in another way first.", "One of the potential's lowest adsorbed complexes reacted as DFT relaxed it, by this step or another, so there may be a way with no barrier, or a deeper well before the saddle."]}, "run_times": ["search for the step's paths with the learned potential PET-MAD and D3(BJ) (154 atoms): 7,809 s on 16 vCPUs (AMD EPYC).", "first guesses at the step's saddles with the learned potential PET-MAD and D3(BJ) (154 atoms): 805 s on 16 vCPUs (AMD EPYC).", "searches for saddles and their ends with a learned potential, and not DFT, 3 runs (154 atoms): 37 to 352 s each on one shared H100.", "relaxations with a learned potential, and not DFT, 2 runs (144 to 154 atoms): 40 to 73 s each on one shared H100.", "checks of the proposed structures with the learned potential PET-MAD and D3(BJ), 2 runs (154 atoms): 86 to 308 s each on 8 vCPUs (AMD EPYC, Intel Xeon).", "search for the lowest product with the learned potential PET-MAD and D3(BJ) (154 atoms): 947 s on 16 vCPUs (AMD EPYC).", "single points of a molecule or a capped cluster in HSE06-D3(BJ), ωB97M-V, r²SCAN+rVV10, in a triple-zeta basis, in PySCF, 2 runs (6 to 10 atoms): 18 to 35 s each on 8 vCPUs (AMD EPYC).", "single points of a molecule or a capped cluster in HSE06-D3(BJ), ωB97M-V, r²SCAN+rVV10, in a triple-zeta basis, in PySCF, 2 runs (38 to 42 atoms): 499 to 744 s each on 16 vCPUs (AMD EPYC).", "single points of a molecule or a capped cluster in HSE06-D3(BJ), ωB97M-V, r²SCAN+rVV10, in a triple-zeta basis, in PySCF, in which at least one calculation stopped for want of memory, 3 runs (48 atoms): 320 to 331 s each on 16 vCPUs (AMD EPYC).", "single points of a molecule or a capped cluster in HSE06-D3(BJ), ωB97M-V, r²SCAN+rVV10, in a triple-zeta basis, in PySCF, 3 runs (48 atoms): 433 to 601 s each on 32 vCPUs (AMD EPYC)."]}